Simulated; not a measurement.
{"formula": "Ti3AuCN", "space_group": "P-3m1", "property": "optical response and colour of a metal", "method": {"name": "r²SCAN", "program": "dft", "known_error": "In our tests on 21 metals, its reflectance near 633 nm missed the measured one by 4 percentage points in the median, but by 19 to 28 in copper, TiN and AuAl₂, and in an earlier test by 38 in VN."}, "notes": ["The spectrum is that of independent particles, without local fields or spin–orbit coupling. The free electrons' damping isn't calculated, but taken as 0.1 eV. The transitions between bands are smeared by 0.1 eV, and their lifetimes, which would smooth peaks and dips, are left out.", "A reflectance is a flat surface's at normal incidence, and the colour is that of its mirror reflection in daylight. They and ε are means over polarisations. The film is free-standing and has that mean ε, and the sunlight is AM1.5G. The sphere is far smaller than the wavelength, and a value for a range is a mean over photon energy.", "The lowest plasmon is taken as the first energy at which ε₁ rises through zero with an ε₂ under 2, or under 5 if that zero is sharp. The strongest peak of energy loss can lie far higher. Over 8 eV ε₁ often grazes zero, so the plasmon can be many eV wide, and another zero could have counted. Its energy hasn't been tested against measurement."], "values": {"unscreened_plasma_energy_of_free_electrons_eV": 2.13, "least_unscreened_plasma_energy_over_polarisations_eV": 1.74, "polarisation_of_plasmon_and_onset": "across c", "lowest_plasmon_eV": 12.15, "interband_onset_eV": null, "reflectance_percent": {"450 nm": 51, "550 nm": 53, "633 nm": 54, "650 nm": 54}, "permittivity_at_633_nm": {"ε1": -1.8, "ε2": 18}, "interband_ε2": {"0.5 eV": 79, "0.75 eV": 71, "1 eV": 53, "1.25 eV": 39, "1.5 eV": 29, "2 eV": 18, "3 eV": 11, "5 eV": 9.3}, "plasmonic_quality_−ε1/ε2_at_633_nm": 0.1, "colour_CIELAB": {"L*": 78, "a*": 0, "b*": 2, "C*": 2}, "sunlight_absorbed_by_an_opaque_piece_percent": 40, "daylight_through_a_10_nm_film_percent": 25, "width_of_hyperbolic_range_eV": 0.0, "absorption_of_a_small_sphere_in_water_um2_per_um3": {"400 to 700 nm": 18, "700 to 1350 nm": 4.6}, "mean_interband_ε2_from_800_to_2500_nm": 52}, "structure": {"cell": {"a": 3.058, "c": 18.308}, "sites": [["Ti", "1a", 0, 0, 0], ["Ti", "1b", 0, 0, 0.5], ["Ti", "2d", "1/3", "2/3", 0.1252], ["Ti", "2d", "1/3", "2/3", 0.3696], ["Au", "2c", 0, 0, 0.2464], ["C", "2d", "1/3", "2/3", 0.5709], ["N", "2d", "1/3", "2/3", 0.9322]], "relaxed_in": "r²SCAN", "starting_structure": "a calculated one from the Open Quantum Materials Database"}, "ground_state": {"method": "r²SCAN", "program": "dft", "energy_above_hull_meV_per_atom": 46, "magnetic_order": "none"}, "notes_on_the_results": {"notes": ["The free electrons' plasma energy is 2.13 eV (2.3 across c and 1.7 along c). The plasmon is given for light polarised across c, where the crystal conducts best. That polarisation's ε₁ first rises through zero at 0.24 eV, but with an ε₂ of 173 that is too damped to count as a plasmon. The lowest zero that is sharp, or has little loss, is the plasmon at 12.15 eV.", "Up to 8 eV, the mean ε₂ of the transitions between bands has a local peak of 11 at 4.8 eV. For light polarised across c, the ε₂ of the transitions between bands is already over 1 at 0.3 eV, the lowest energy that is looked at, so no onset is given. A clear window, in which it stays under 1 just above the plasmon, is looked for only where the plasmon lies under 5 eV.", "At 633 nm, depending on the polarisation, it reflects 56% across c and 50% along c, a contrast of 5 points by the unrounded values.", "The absorption of a small sphere of it in water has no strong, clear peak between 0.5 and 5 eV, but rises to 49 μm² per μm³ by 5 eV. The sphere's plasmon needs ε₁ near −3.5 and a small ε₂.", "From 4.79 eV to 5.92 eV, ε₁ is negative for one polarisation and positive for another, and that is the widest of several such stretches. But to count as hyperbolic it has to be larger in size than ε₂ in both, and no such range is 0.05 eV wide. Within that stretch it comes nearest at 5.67 eV, where ε is −1.6 + 8.1i across c and 2.2 + 11i along c."]}, "run_times": {"this_property": ["r²SCAN single point with independent-particle optics (12 atoms, 450 k-points, 142 bands, k·p interpolation between the k-points): 1.7 min on 4 vCPUs (AMD EPYC)."]}}